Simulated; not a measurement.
{"material": "amorphous Si₁₅Se₆₉.₇S₁₅.₃", "family": "chalcogenide glasses", "design": {"Ge": 0, "As": 0, "Sb": 0, "Si": 15, "Ga": 0, "chalcogens": {"Se": 82, "S": 18}}, "nominal_atomic_percent": {"Si": 15, "Se": 69.7, "S": 15.3}, "method": "A learned potential (a NEP fitted to r²SCAN-D3) cooled 16 melts of about 400 atoms from 1400 K at 0.5 K/ps in LAMMPS. The melts were cooled under 0.1 GPa, which was then released. The densities and neighbours are the potential's, at 300 K, over the 16 that stayed amorphous. The mean coordination counts an atom's neighbours, which lie within 1.18 times the sum of the covalent radii. The neighbours are counted in the same way. The rest are means over small cells, which the potential quenched faster. r²SCAN-D3 in the DFT code relaxed the atoms without spin, in a cell whose volume the potential had set, and HSE06 was run on the result. A gap lies between a cell's highest filled and lowest empty levels at Γ. The gap without tail states leaves about four orbitals per hundred atoms out of each band. The formation energy is from the elements' crystals, with no correction. The quench is many orders of magnitude faster than any real melt's, and the glass has no hydrogen or pores, so a deposited film may be denser or lighter. This composition may crystallise or unmix when it is really melted. In tests r²SCAN-D3 lowered the potential's resting cells by 20 to 75 meV/atom, so the potential's structures are approximate.", "check_against_measurements": {"summary": "This method's density was compared with 44 bulk chalcogenide glasses. It was 5% low on average and 12% low at worst, and a change between any two was off by 4.4% (root mean square). Between like glasses of one series it did no better than keeping the volume of an atom constant. The error follows the composition, for a reason that is unchecked. Ge–As–Se glasses with at most 25% Ge and at least 60% Se were 6 to 10% too light and GeS₂ 12%, while selenides with 33 to 40% Ge were within 2%, glasses with Ga within about 3%, and tellurides 0 to 5% too light. The number density is the same quantity over the known mean mass, so it has the same errors. No deposited film was compared, and nor was any gap, formation energy or coordination number.", "properties": {"density": {"bar": "met", "least_change_taken_as_resolved": "13%"}, "number density": {"bar": "met", "least_change_taken_as_resolved": "13%"}}}, "density_g_per_cm3": {"mean": 3.326, "standard_error": 0.011}, "atoms_per_nm3": {"mean": 31.217, "standard_error": 0.105}, "mean_coordination": {"mean": 2.303, "standard_error": 0.001}, "formation_energy_ev_per_atom": {"mean": -0.158, "standard_error": 0.003}, "r2scan_gap_ev": {"mean": 1.009, "standard_error": 0.262}, "r2scan_gap_without_tail_states_ev": {"mean": 1.874, "standard_error": 0.033}, "hse06_gap_ev": {"mean": 1.493, "standard_error": 0.357}, "hse06_gap_without_tail_states_ev": {"mean": 2.523, "standard_error": 0.04}, "each_glass_density_g_per_cm3": [3.377, 3.362, 3.326, 3.26, 3.381, 3.314, 3.288, 3.345, 3.33, 3.346, 3.322, 3.392, 3.363, 3.279, 3.293, 3.236], "neighbours": {"Si": {"Si": {"number": 0.01, "distance_angstrom": 2.576}, "S": {"number": 1.624, "distance_angstrom": 2.142}, "Se": {"number": 2.376, "distance_angstrom": 2.289}}, "S": {"Si": {"number": 1.592, "distance_angstrom": 2.142}, "S": {"number": 0.029, "distance_angstrom": 2.068}, "Se": {"number": 0.378, "distance_angstrom": 2.228}}, "Se": {"Si": {"number": 0.511, "distance_angstrom": 2.289}, "S": {"number": 0.083, "distance_angstrom": 2.228}, "Se": {"number": 1.407, "distance_angstrom": 2.367}}}, "small_cells": {"asked": 6, "relaxed": 6, "with_hse06": 6, "whose_relaxation_ended_early": 0, "with_crystalline_order": 0}, "run_times": ["a learned potential's quench at 0.5 K/ps in LAMMPS, 4 melts to a run, 4 runs (399 to 400 atoms): 7,948 to 8,104 s each on 4 vCPUs (AMD EPYC).", "a learned potential's quench of 6 small cells in LAMMPS (79 atoms): 237 s on 4 vCPUs (AMD EPYC).", "r²SCAN-D3 relaxation, 6 runs (79 to 82 atoms): 292 to 588 s each on 16 vCPUs (AMD EPYC).", "r²SCAN-D3 single point, 6 runs (79 to 82 atoms): 9 to 22 s each on 16 vCPUs (AMD EPYC, Intel Xeon).", "HSE06 single point, 6 runs (79 to 82 atoms): 22 to 46 s each on 16 vCPUs (AMD EPYC)."]}